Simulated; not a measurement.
{"fragment": "CH2C", "formula": "C2H2", "face": "Cu(111)", "about": "Part of a network of reactions for the thermal atomic layer deposition of Cu on itself. The slab was cut from the crystal at rev-vdW-DF2's lattice (a = 3.608 Å), and is 6.2 Å thick, with its lowest 50% of atoms held. In rev-vdW-DF2's tests of this slab with Cl, CO and an adatom, a finer k-mesh than the energies' moved an energy of adsorption by up to 0.02 eV (1.4%), a wider cell (where the site was the same) by 0.03 eV (2.2%), and more held layers by 0.04 eV (3.0%), where the percentages are of those energies' mean size.", "method": "Plane-wave PAW DFT. rev-vdW-DF2 made the structures and vibrations, from starts that learned potentials proposed, and r²SCAN+rVV10, optB88-vdW and RPBE are single points on those structures. optB88-vdW is close kin to rev-vdW-DF2, so their agreement shows little, and RPBE has no dispersion, so it binds large fragments too weakly. A star marks what is adsorbed. Each fragment is alone in its cell on a clean face, where a film that grows is crowded and rough. Energies are electronic, with no zero-point energy unless they say so. The slab is Cu64, with its lowest 32 atoms held, in a cell of 0.90 nm² by 22.5 Å, with a dipole correction. Its k-mesh is 2×2 shifted for structures and 4×4 shifted for energies, which are extrapolated from a Gaussian smearing of 0.2 eV. Each energy had a search for lower electronic states. rev-vdW-DF2's also tested for a magnet, and the other methods have spin only where it found one. Free molecules and solids were relaxed in rev-vdW-DF2 too, in cells and meshes of their own, and each method has one cutoff for them and the slab. Atoms count as bonded within 1.22 times the sum of their covalent radii plus 0.1 Å, and hollows of different stacking aren't told apart. Wavenumbers are with the slab held still, so by the reduced mass the stretch of a bond to one of its atoms is too low, by up to about half where that atom is much the lighter.", "search": "The learned potential PET-MAD relaxed 40 starts, which were made by docking it at random sites. It then tried 16 changes to the lowest. Another learned potential relaxed 96 more starts. DFT relaxed 2 of the proposed structures.", "known_errors": ["Against 9 binding energies of H, O and small molecules on Ru, Rh and Ir, derived from measurements, the mean absolute error was 0.33 eV (29% of the mean size) in rev-vdW-DF2, 0.49 (43%) in r²SCAN+rVV10, 0.33 (29%) in optB88-vdW and 0.29 (25%) in RPBE. In rev-vdW-DF2, all of them were too strong. RPBE's error is mostly that of NH₃ and two alkanes, which it binds too weakly or not at all. In rev-vdW-DF2, 7 differences between them of over 0.2 eV (0.61 on average) were 25% off, and 100% had the right sign. So rev-vdW-DF2 missed our pass mark (0.2 eV and 25%, with differences under 50% off and 85% right in sign). Trends between faces are barely tested. No measured case had a halogen, a precursor or a large ligand, or was on Mo or a compound.", "A random 75 early fragments were searched again, about three times as hard and from another seed. In rev-vdW-DF2 that found a state over 0.1 eV lower (3% of a mean formation energy) in 6 of them, by at most 0.8 eV. The larger ones among them had had about 50 to 65 starts on PET-MAD, where later ones have 112."], "formation_energy_eV": {"reaction": "2 CH4(g) → CH2C* + 3 H2(g)", "rev-vdW-DF2": 3.33, "r²SCAN+rVV10": 3.45, "optB88-vdW": 3.32, "RPBE": 3.96, "range": "0.64 eV, 18% of their mean size (0.13 eV without RPBE)", "signs": "agree"}, "in_rev-vdW-DF2": {"bonded": "C to 3 Cu", "bonds_to_the_slab_Å": {"C1–Cu(s)": [1.94, 1.94, 1.99]}, "own_bonds_Å": {"C1–C2": 1.35, "C2–H3": 1.1, "C2–H4": 1.1}, "bader_charge_e": -0.45, "bader_charges_e": {"C1": -0.5, "C2": -0.06, "H3": 0.06, "H4": 0.06}, "work_function_eV": {"clean": 5.02, "with_it": 4.66}, "d_band_centre_of_the_bonded_atoms_when_clean_eV": -2.44, "largest_move_of_a_slab_atom_Å": 0.14, "wavenumbers_cm-1": "67 143 308 332 383 402 873 937 1333 1480 2988 3059", "poses_and_their_eV_above_it_on_the_structures_mesh": [["C to 3 Cu", 0.0], ["C to 3 Cu", 0.05]], "structure_Å": "C1 0.00 0.00 1.30; C2 -0.58 0.33 2.48; H3 -0.33 1.26 3.00; H4 -1.25 -0.35 3.00; Cu(s) -0.04 -1.50 0.07; Cu(s) -1.38 0.79 0.11; Cu(s) 1.27 0.78 0.07"}, "run_times": ["a search for a fragment's poses with the learned potential PET-MAD (68 atoms): 194 s on 16 vCPUs (Intel Xeon).", "relaxations with a learned potential, and not DFT (68 atoms): 13 s on one shared H100.", "rev-vdW-DF2 relaxation of a slab, 3 runs (64 to 68 atoms): 33 to 246 s each on 16 vCPUs (AMD EPYC).", "rev-vdW-DF2 single point on a slab, with a search for lower electronic states, 3 runs (64 to 68 atoms): 61 to 339 s each on 16 vCPUs (AMD EPYC, Intel Xeon).", "r²SCAN+rVV10 single point on a slab, with a search for lower electronic states, 2 runs (64 to 68 atoms): 156 to 245 s each on 16 vCPUs (AMD EPYC, Intel Xeon).", "optB88-vdW single point on a slab, with a search for lower electronic states, 2 runs (64 to 68 atoms): 51 to 110 s each on 16 vCPUs (AMD EPYC).", "RPBE single point on a slab, with a search for lower electronic states, 2 runs (64 to 68 atoms): 42 to 68 s each on 16 vCPUs (AMD EPYC).", "rev-vdW-DF2 force constants of an adsorbate by finite differences in the DFT code (68 atoms): 395 s on 16 vCPUs (Intel Xeon)."]}